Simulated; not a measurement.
{"formula": "Co4Ni5", "space_group": "I4/m", "property": "electric field gradients and quadrupole couplings", "method": {"name": "r²SCAN", "program": "our DFT code", "known_error": "In our tests on 74 crystals, none a known magnet or with a U, 83 quadrupole couplings lay typically 10% from the measured ones, but small ones can be far off, and in four salts with nearly degenerate d orbitals Fe's Mössbauer splittings were mostly 1.6 to 3 times too large."}, "notes": ["The gradients are for atoms at rest. Vzz is the tensor's principal value of largest size. A coupling is the size of eQVzz/h, for the isotope's tabulated quadrupole moment Q (Stone, IAEA, INDC(NDS)-0833, 2021). A site's number counts its element's sites in the structure's order.", "The gradients are those of the magnetic state, whose order, uneven filling of the orbitals or slight distortion can give a site a gradient or an asymmetry that the structure's symmetry forbids. Where it makes a site's atoms differ, the largest is given. An NQR line leaves out the hyperfine field of that order, which would split it.", "The remaining notes are on the crystal's structure and ground state.", "r²SCAN puts the magnetic metals Cr, Fe and Co too low in energy beside many of their compounds, so one that has been made can seem unstable, most of all where that element is among its competing phases.", "r²SCAN can give a metal moments that are too large, or that the real one lacks, and can choose the wrong order."], "caution": "Some of these results are doubtful; see the notes after them.", "structure": {"cell": {"a": 8.692, "c": 2.55}, "sites": [["Co", "8h", 0.0311, 0.3372, 0], ["Ni", "2a", 0, 0, 0], ["Ni", "8h", 0.3187, 0.3488, 0]], "relaxed_in": "r²SCAN", "starting_structure": "a calculated one from the Alexandria database"}, "values": {"sites": {"Co": {"Vzz_1e21_V_per_m2": -3.96, "asymmetry": 0.87, "Vzz_axis": "along c (towards a neighbouring Co)", "isotope": "59Co", "quadrupole_coupling_size_MHz": 40.3, "highest_NQR_line_MHz": 7.92}, "Ni1": {"Vzz_1e21_V_per_m2": 0.49, "asymmetry": 0.0, "isotope": "61Ni", "quadrupole_coupling_size_MHz": 1.92, "highest_NQR_line_MHz": 0.959}, "Ni2": {"Vzz_1e21_V_per_m2": -0.75, "asymmetry": 0.49, "isotope": "61Ni", "quadrupole_coupling_size_MHz": 2.93, "highest_NQR_line_MHz": 1.52}}}, "ground_state": {"method": "r²SCAN", "program": "our DFT code", "energy_above_hull_meV_per_atom": 76, "magnetic_order": "ferromagnetic"}, "notes_on_the_results": {"notes": ["By Löwdin's projections, Co's d orbitals hold 7.73 electrons, and dxy + dx²−y² − (dxz + dyz)/2 − dz² is −0.13, with z along the axis of Vzz. These counts move charge from anions to cations, so they compare only between sites with like neighbours, and to about 0.03 electron. A positive imbalance makes Vzz more positive, but uneven p orbitals, which aren't counted, often outweigh it.", "The gradient at Ni1 and Ni2 is less sure than the known error says. In our repeats of gradients over 0.3 × 10²¹ V/m² that passed our other checks, our DFT code's and VASP's sizes differed by over a quarter at 17 of 48 sites of Ni and 12 of 44 of Ir, against 4% of all others.", "At Ni1 and Ni2, a coarser mesh of k-points may change the gradient by up to a quarter, or by 0.04 × 10²¹ V/m² where it is small.", "Where the asymmetry is near 1, Vzz's sign and axis say little.", "The remaining notes are on the crystal's structure and ground state.", "The search of magnetic orders also led to another form, with space group C2/m and 10.61 Å³ per atom, which is 48 meV per atom lower.", "Another structure of this formula, one from Alexandria in space group I4/mmm, lies 53 meV per atom below the crystal."]}, "run_times": {"this_property": ["Our DFT code, r²SCAN single point with electric field gradients, 2 runs (9 atoms, spin-polarised): 88 s (2,187 k-points) and 2.3 min (4,116 k-points) on 16 vCPUs (AMD EPYC).", "Our DFT code, r²SCAN single point (9 atoms, 1,029 k-points, spin-polarised): 46 s on 16 vCPUs (AMD EPYC).", "Together these used 73 vCPU-minutes."]}}